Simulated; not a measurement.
{"formula": "Tb6FeBi2", "space_group": "P-62m", "property": "magnetic ground state among collinear orders", "method": {"name": "r²SCAN+rVV10", "program": "our DFT code", "known_error": "On metals of V to Ni other than oxides and halides in our tests, it told rightly whether a magnet has a net moment or is an antiferromagnet in 82 of 96, made strong magnets' net moments 14% too large on average, and gave moments to 13 of 22 that have no magnetic order. Its competing phases and elements may have used one too. Put on one zero, their energies agreed within 0.13 meV per atom in nine of ten, but about one magnetic run in fifty ended in another state."}, "notes": ["The moments are spins alone, and a site's is that within a sphere whose radius is about 0.4 of its atom's shortest bond.", "A label such as Tb1 counts that element's sites, in the structure's order.", "Tb is calculated as trivalent, with its 4f electrons held in the core, so their moment and levels are left out. Its PAW file is pslibrary's, regenerated with an added f projector that was set by agreement with VASP.", "r²SCAN puts the magnetic metals Cr, Fe and Co too low in energy beside many of their compounds, so one that has been made can seem unstable, most of all where that element is among its competing phases.", "r²SCAN+rVV10 can give a metal moments that are too large, or that the real one lacks, and can choose the wrong order."], "caution": "Some of these results are doubtful; see the notes after them.", "structure": {"cell": {"a": 8.334, "c": 4.172}, "sites": [["Tb", "3f", 0.4, 0, 0], ["Tb", "3g", 0.7654, 0, 0.5], ["Fe", "1a", 0, 0, 0], ["Bi", "2d", "1/3", "2/3", 0.5]], "relaxed_in": "r²SCAN+rVV10", "starting_structure": "a calculated one from the Materials Project"}, "values": {"magnetic_order_without_4f_moments": "antiferromagnetic", "kind_of_order_is_decided_in_this_method": false, "net_moment_without_4f_moments_μB_per_formula_unit": 0.0, "site_moments_without_4f_moments_μB": {"Tb1": [0.21, -0.21, 0.13, -0.13, 0.01, -0.01], "Tb2": [0.25, -0.25, 0.15, -0.15], "Fe": [2.68, -2.68]}, "list_of_orders": [{"order": "parallel spins on Fe", "energy_meV_per_magnetic_atom": 0}, {"order": "the ground state's order (spins opposed in none of the Fe–Fe pairs at 4.16 Å and 1/3 at 8.34 Å)", "energy_meV_per_magnetic_atom": 6.3}, {"order": "spins opposed in none of the Fe–Fe pairs at 4.16 Å and 2/3 at 8.34 Å", "energy_meV_per_magnetic_atom": 47}, {"order": "spins opposed in all of the Fe–Fe pairs at 4.16 Å and 2/3 at 8.34 Å", "energy_meV_per_magnetic_atom": 129}]}, "ground_state": {"method": "r²SCAN+rVV10", "program": "our DFT code", "energy_above_hull_meV_per_atom": 19}, "notes_on_the_results": {"notes": ["By their coarse meshes of k-points, the list's energies can be several meV off.", "The magnetic order is undecided, since the lowest states are too close to rank with confidence. The values are for one of them. Spins are parallel out to 4.17 Å, and opposed in 1/4 of the Fe–Fe pairs at 8.34 Å and in 1/3 at 9.32 Å. The spins form (100) layers 7.2 Å apart, two up and two down.", "This is the lowest state found from six collinear starts. The list's distances and energies, per Fe, are from rougher runs with fewer k-points, on the structure relaxed from parallel spins. With the two compared states relaxed and with the full k-points, this state lies 1.8 meV per Fe below the state whose large Fe spins are parallel. The list leaves out further states, from +133 up.", "In its magnetic order, a distortion shifts atoms by up to 0.07 Å, which is averaged out in the structure that is given.", "A further run with spin–orbit coupling gave no result, since in it the electrons did not reach self-consistency.", "Its lanthanide's own metal may have a lower magnetic order or stacking than we have counted, which could raise the energy above the hull slightly."]}}